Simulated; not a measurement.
{"material": "amorphous SiO₂/largely crystalline HfO₂ with an oxide layer of Be, at 3.6×10¹⁴ cations/cm²", "family": "thinner and thicker dipole layers between amorphous silica and largely crystalline hafnia", "design": {"dopant": "Be", "codopant": null, "share": 50, "cations": 4}, "added_cations_1e14_per_cm2": {"Be": 3.63}, "method": "Learned potentials made this structure. NEP89 quenched the two films, and PET-MAD relaxed them, and then, with every mass set to 25 u, melted the middle of the stack at 5000 K, held it at 3200 K for 4.5 ps, cooled it to 1400 K in 9 ps and then to 100 K, and relaxed it. r²SCAN at 500 eV (PAW, Γ point, dipole correction) then relaxed it for up to 12 steps, towards 0.12 eV/Å. Atoms tagged 0 stayed where the potentials put them, and those tagged 2 moved as one body. The undoped stacks' and crystalline oxides' values were calculated beforehand in the DFT code, with the same PAW files. A threshold shift is the vacuum step of a blank, which is the same stack with a layer of HfO₂, less this stack's. The blank's layer has as many cations as this one. What HSE06 adds to the blank is taken from a blank with eight. No cell was tested for whether bonds still join the silica to the hafnia.", "check_against_measurements": "At this dose the method failed its check. With La, Al and Y, mean shifts from the blank were 0.165 V off, where predicting no shift gives 0.166, though the three came out in the measured order. From the stack with no layer, which wasn't the check's zero, they were 0.05 V off. The measured values were interpolated or scaled from other doses, and the other elements and quantities are unchecked at this one. No measured shift was compared for Be.", "limits": "There is no silicon channel, gate metal or fixed charge, and the layer was put at the interface by hand. The potentials have no explicit long-range electrostatics. PET-MAD's energies favour large dipoles more than r²SCAN's do, so it probably exaggerates differences between layers. The slab's free faces can set its gap. The melt's height is fixed by an assumed volume for each oxide, which the added thickness mostly repeats.", "note": "This is one small glass. Its step scatters from glass to glass by 0.6 to 1.2 V, depending on the layer, so only the mean of many is a prediction. A state's shares are as the DFT code divides it among the atoms, and another division would give other shares.", "zero_of_the_shifts": "The blank only adds HfO₂ to HfO₂, which should shift nothing, yet its vacuum step lies 0.21 ± 0.05 V from that of the stack with no layer, for an unknown cause. So the zero of these shifts is unsure by about that much, and those from the blank were mostly more negative than the measured ones.", "threshold_shift_of_all_cells_V": {"mean": 0.007, "standard_error": 0.064, "cells": 128, "mean_from_the_stack_with_no_layer": 0.22}, "r2SCAN": {"vacuum_step_hafnia_less_silica_eV": -1.052, "slab_gap_eV": 4.499, "highest_filled_state_shares": {"Si": 0.01, "O": 0.95, "Hf": 0.03, "Be": 0.01}, "lowest_empty_state_shares": {"Si": 0.0, "O": 0.4, "Hf": 0.6, "Be": 0.0}, "threshold_shift_V": -0.773, "largest_force_left_eV_per_angstrom": 0.066, "dopants": {"Be": {"effective_coordination_number": 3.06, "oxygen_bond_angstrom": 1.563, "share_of_its_oxygens_on_Si": 0.67, "share_of_its_oxygens_on_Hf": 0.42}}, "Si_O_Si_bridges": 42, "oxygens_on_one_Si": 12, "O_O_bonds": 0}, "structure_from_the_learned_potentials": {"cell_angstrom": [10.5, 10.5, 27.0], "elements": "Si O Si O O O O O O Si O O Si O O O Si O O O Si O O O Si O O O O O Si O Si Si Si Si Si Si O O O O O Si Si O O O Si O O Si O Si Si O O Si O Si O O O O Si O O O O O Si O O Hf O O O O O O O O Hf Hf O Hf O O Hf O O O O O O O O O Hf Hf Hf Hf Hf Hf Hf O Hf O O O O O Hf Hf Hf Hf O O O Hf O O O Hf O O O Hf O O O O O Hf Hf O O O O Hf O Hf O O O O O Be O Be Be Be", "tags": "00101001100001000111111100000101000011100011011011010110011001000110111021122122111211212121211222121211122111121121221122221122221212211212122111111111", "positions_angstrom": [[4.132, 8.754, 5.84], [2.688, 8.373, 5.139], [2.852, 8.495, 13.49], [7.721, 10.191, 6.202], [7.961, 5.733, 11.736], [3.812, 10.216, 6.448], [1.936, 1.716, 5.959], [1.852, 3.373, 9.953], [9.79, 5.959, 13.593], [5.612, 3.394, 6.552], [0.353, 2.418, 8.049], [10.269, 0.332, 6.555], [8.254, 7.881, 8.376], [9.323, 2.646, 10.24], [8.756, 3.938, 7.811], [3.432, 5.638, 8.259], [9.342, 2.672, 8.642], [2.961, 1.093, 10.885], [2.687, 4.903, 11.969], [7.032, 1.512, 14.42], [6.946, 6.367, 10.708], [6.876, 3.187, 10.604], [5.071, 1.16, 12.712], [1.589, 6.146, 9.933], [0.407, 1.832, 6.51], [3.043, 1.366, 8.228], [9.001, 9.326, 8.359], [4.945, 4.82, 6.129], [0.233, 7.231, 5.46], [2.785, 2.191, 13.273], [9.237, 6.753, 5.899], [3.631, 7.886, 9.53], [8.638, 3.799, 6.184], [2.546, 6.866, 8.884], [3.883, 5.871, 6.704], [1.753, 7.31, 5.986], [1.545, 4.739, 10.787], [1.226, 8.531, 17.186], [4.312, 3.118, 10.139], [9.83, 2.774, 5.683], [2.514, 5.866, 5.808], [5.71, 3.415, 8.157], [3.28, 6.224, 16.084], [6.619, 0.725, 13.101], [7.04, 8.724, 5.982], [5.681, 3.453, 16.128], [0.567, 3.213, 16.288], [8.46, 1.379, 8.164], [5.704, 3.775, 9.708], [2.843, 10.032, 12.977], [4.424, 7.41, 6.728], [9.303, 5.044, 12.404], [5.634, 8.903, 5.178], [8.161, 2.607, 11.392], [3.476, 0.948, 12.447], [9.16, 6.843, 7.522], [8.917, 5.226, 5.471], [3.016, 2.212, 9.713], [7.872, 7.332, 9.807], [3.354, 1.25, 6.66], [6.888, 8.104, 7.504], [0.062, 4.808, 11.382], [7.098, 3.296, 5.887], [4.581, 2.198, 6.148], [8.854, 0.055, 7.314], [0.76, 7.1, 16.512], [0.02, 8.538, 18.312], [1.863, 7.658, 7.606], [5.864, 7.409, 11.423], [5.913, 5.393, 9.923], [4.394, 8.172, 10.887], [8.114, 7.74, 5.236], [9.132, 1.558, 21.807], [9.429, 10.276, 17.743], [8.045, 5.114, 18.236], [6.323, 1.555, 21.857], [9.133, 5.06, 21.805], [5.342, 1.667, 17.905], [1.393, 3.306, 20.046], [3.888, 8.556, 21.808], [8.188, 6.786, 16.235], [8.394, 9.973, 16.127], [3.08, 3.988, 14.02], [10.427, 10.304, 21.434], [3.013, 3.372, 16.007], [4.266, 3.373, 17.698], [3.883, 1.562, 21.803], [5.407, 5.107, 18.004], [7.76, 1.557, 20.334], [5.711, 6.755, 15.97], [3.924, 6.805, 19.848], [4.035, 8.179, 14.497], [9.139, 8.558, 21.808], [5.032, 9.59, 11.096], [6.77, 9.611, 13.164], [3.88, 5.06, 21.809], [6.322, 5.056, 21.858], [3.918, 3.313, 19.848], [6.84, 1.72, 16.35], [5.177, 6.806, 21.434], [9.439, 6.782, 17.785], [2.512, 5.058, 20.332], [6.915, 5.085, 16.571], [9.541, 3.227, 17.71], [4.265, 6.763, 17.713], [6.643, 3.307, 20.045], [10.43, 6.807, 21.43], [1.528, 5.094, 14.453], [7.98, 8.52, 18.209], [0.814, 9.958, 16.495], [8.086, 1.507, 18.078], [9.169, 3.305, 19.851], [1.675, 1.459, 16.587], [4.348, 10.4, 17.601], [7.76, 5.057, 20.334], [6.905, 8.579, 16.477], [9.172, 10.305, 19.85], [1.073, 5.057, 21.855], [0.093, 1.438, 17.921], [1.574, 5.061, 16.54], [1.073, 1.556, 21.861], [6.329, 8.558, 21.86], [6.646, 10.306, 20.042], [5.172, 3.307, 21.432], [8.198, 3.436, 16.254], [5.28, 8.514, 17.827], [6.648, 6.808, 20.047], [5.18, 10.305, 21.432], [1.396, 10.307, 20.046], [3.923, 10.303, 19.851], [2.672, 8.496, 17.962], [9.173, 6.808, 19.848], [5.902, 10.346, 16.284], [2.515, 8.558, 20.334], [2.509, 1.557, 20.335], [2.783, 1.7, 18.208], [2.794, 4.993, 18.212], [1.399, 6.808, 20.04], [8.713, 3.526, 12.611], [10.423, 3.305, 21.434], [3.234, 0.333, 16.077], [7.764, 8.557, 20.335], [1.08, 8.555, 21.857], [0.023, 5.067, 17.886], [1.467, 7.745, 13.714], [7.693, 1.176, 11.929], [4.326, 5.567, 13.726], [0.707, 6.423, 13.92], [3.404, 7.579, 12.061], [6.154, 8.999, 11.99], [3.562, 6.059, 12.493], [4.363, 6.724, 14.962]]}, "structure_after_r2SCAN": {"cell_angstrom": [10.5, 10.5, 27.0], "elements": "Si O Si O O O O O O Si O O Si O O O Si O O O Si O O O Si O O O O O Si O Si Si Si Si Si Si O O O O O Si Si O O O Si O O Si O Si Si O O Si O Si O O O O Si O O O O O Si O O Hf O O O O O O O O Hf Hf O Hf O O Hf O O O O O O O O O Hf Hf Hf Hf Hf Hf Hf O Hf O O O O O Hf Hf Hf Hf O O O Hf O O O Hf O O O Hf O O O O O Hf Hf O O O O Hf O Hf O O O O O Be O Be Be Be", "tags": "00101001100001000111111100000101000011100011011011010110011001000110111021122122111211212121211222121211122111121121221122221122221212211212122111111111", "positions_angstrom": [[4.132, 8.754, 5.84], [2.688, 8.373, 5.139], [2.683, 8.519, 13.498], [7.721, 10.191, 6.202], [7.835, 5.704, 11.696], [3.812, 10.216, 6.448], [1.936, 1.716, 5.959], [1.786, 3.403, 9.944], [9.624, 6.03, 13.522], [5.612, 3.394, 6.552], [0.353, 2.418, 8.049], [10.269, 0.332, 6.555], [8.254, 7.881, 8.376], [9.246, 2.615, 10.243], [8.756, 3.938, 7.811], [3.432, 5.638, 8.259], [9.342, 2.672, 8.642], [2.845, 1.133, 10.889], [2.516, 4.903, 12.034], [6.737, 1.564, 14.51], [6.859, 6.397, 10.68], [6.807, 3.216, 10.612], [4.908, 1.19, 12.702], [1.566, 6.153, 9.918], [0.407, 1.832, 6.51], [3.043, 1.366, 8.228], [9.001, 9.326, 8.359], [4.945, 4.82, 6.129], [0.233, 7.231, 5.46], [2.627, 2.207, 13.309], [9.237, 6.753, 5.899], [3.605, 7.88, 9.558], [8.638, 3.799, 6.184], [2.546, 6.866, 8.884], [3.883, 5.871, 6.704], [1.753, 7.31, 5.986], [1.454, 4.76, 10.786], [0.792, 8.555, 17.278], [4.248, 3.142, 10.116], [9.83, 2.774, 5.683], [2.514, 5.866, 5.808], [5.71, 3.415, 8.157], [2.879, 6.28, 16.182], [6.442, 0.78, 13.156], [7.04, 8.724, 5.982], [5.253, 3.455, 16.203], [0.147, 3.258, 16.385], [8.46, 1.379, 8.164], [5.646, 3.797, 9.7], [2.684, 10.046, 12.96], [4.424, 7.41, 6.728], [9.195, 5.067, 12.355], [5.634, 8.903, 5.178], [8.079, 2.615, 11.403], [3.313, 0.981, 12.462], [9.16, 6.843, 7.522], [8.917, 5.226, 5.471], [2.951, 2.235, 9.709], [7.825, 7.342, 9.8], [3.354, 1.25, 6.66], [6.888, 8.104, 7.504], [-0.063, 4.849, 11.306], [7.098, 3.296, 5.887], [4.581, 2.198, 6.148], [8.854, 0.055, 7.314], [0.343, 7.134, 16.574], [-0.401, 8.549, 18.414], [1.863, 7.658, 7.606], [5.801, 7.434, 11.428], [5.834, 5.42, 9.89], [4.311, 8.165, 10.944], [8.114, 7.74, 5.236], [8.698, 1.575, 21.906], [9.004, 10.304, 17.853], [7.632, 5.132, 18.334], [5.89, 1.572, 21.956], [8.699, 5.077, 21.904], [4.922, 1.677, 17.998], [0.96, 3.324, 20.144], [3.455, 8.573, 21.907], [7.78, 6.792, 16.328], [7.938, 10.037, 16.253], [2.82, 3.982, 14.145], [9.994, 10.322, 21.533], [2.603, 3.381, 16.109], [3.851, 3.377, 17.803], [3.45, 1.58, 21.902], [4.992, 5.103, 18.113], [7.327, 1.574, 20.433], [5.309, 6.763, 16.114], [3.491, 6.823, 19.947], [3.8, 8.213, 14.58], [8.705, 8.575, 21.906], [4.907, 9.598, 11.158], [6.611, 9.669, 13.23], [3.447, 5.077, 21.908], [5.888, 5.073, 21.957], [3.484, 3.33, 19.947], [6.433, 1.709, 16.446], [4.744, 6.824, 21.533], [9.018, 6.803, 17.88], [2.078, 5.075, 20.431], [6.494, 5.087, 16.679], [9.128, 3.269, 17.811], [3.854, 6.775, 17.826], [6.21, 3.324, 20.143], [9.996, 6.824, 21.528], [1.239, 5.085, 14.512], [7.554, 8.543, 18.301], [0.364, 9.986, 16.607], [7.659, 1.525, 18.187], [8.736, 3.323, 19.949], [1.235, 1.491, 16.687], [3.904, 10.418, 17.688], [7.326, 5.074, 20.432], [6.471, 8.605, 16.58], [8.738, 10.322, 19.949], [0.64, 5.074, 21.954], [-0.334, 1.474, 18.023], [1.171, 5.094, 16.613], [0.639, 1.573, 21.96], [5.896, 8.575, 21.958], [6.213, 10.323, 20.141], [4.739, 3.324, 21.531], [7.779, 3.45, 16.37], [4.855, 8.539, 17.93], [6.214, 6.825, 20.146], [4.746, 10.322, 21.531], [0.963, 10.324, 20.144], [3.489, 10.321, 19.95], [2.236, 8.52, 18.058], [8.739, 6.825, 19.946], [5.447, 10.365, 16.356], [2.082, 8.575, 20.433], [2.076, 1.574, 20.434], [2.357, 1.715, 18.302], [2.372, 5.011, 18.296], [0.966, 6.826, 20.139], [8.654, 3.54, 12.607], [9.99, 3.323, 21.533], [2.779, 0.348, 16.173], [7.331, 8.574, 20.434], [0.646, 8.572, 21.956], [-0.382, 5.105, 17.971], [1.31, 7.734, 13.674], [7.556, 1.229, 12.013], [4.044, 5.582, 13.883], [0.53, 6.437, 13.922], [3.316, 7.568, 12.111], [6.04, 9.04, 12.046], [3.358, 6.054, 12.6], [4.011, 6.748, 15.089]]}, "run_times": ["melt and quench of 2 cells with the learned potential PET-MAD, 64 runs (152 atoms): 2,042 to 4,110 s each on 4 vCPUs (AMD EPYC, Intel Xeon).", "r²SCAN relaxation, 128 runs (152 atoms): 95 to 919 s each on 16 vCPUs (AMD EPYC, Intel Xeon).", "HSE06 single point, 4 runs (152 atoms): 384 to 696 s each on 16 vCPUs (AMD EPYC, Intel Xeon)."]}